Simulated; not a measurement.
{"formula": "TiRuTe", "space_group": "F-43m", "property": "Raman spectrum", "method": {"name": "harmonic modes at Γ, from force constants, Born charges and Raman tensors by perturbation theory in r²SCAN, with Placzek's formula for a powder's areas at 532 nm and 300 K, off resonance", "program": "The DFT code, with our own scripts for the modes, their symmetries and their areas", "known_error": "In our tests on 40 insulators, half of 110 measured Raman lines were met within 1.4%, and nine in ten within 7%; the line of largest area was the one that is measured strongest in 8 of 10 crystals (whose spectra we took from memory), and no efficiency was set against a measured one."}, "notes": ["Strongest means of largest area. Widths aren't calculated, and a narrow line may stand taller.", "Only a few kinds of bond are examined in naming a mode's motion, so it may also stretch others.", "Stability away from Γ wasn't calculated.", "The values leave out spin–orbit coupling."], "caution": "Some of these results are doubtful; see the notes after them.", "values": {"lines_allowed_by_symmetry": 2, "strongest_line_cm-1": 232, "strongest_line_percent_of_area": 90, "strongest_line_efficiency_1e-9_per_cm_per_sr": 8000, "total_efficiency_1e-9_per_cm_per_sr": 8900, "lines": [{"frequency_cm-1": 207, "symmetry": "T2", "area_percent_of_strongest": 11, "kinetic_energy_and_motion": "Te 51%, Ti 31%, Ru 18%; stretches Ru–Te"}, {"frequency_cm-1": 232, "symmetry": "T2", "area_percent_of_strongest": 100, "kinetic_energy_and_motion": "Ti 52%, Ru 46%"}], "optical_modes_by_where_symmetry_allows_them": {"Raman and infrared": "2T2"}, "mean_electronic_permittivity": 17.2}, "structure": {"cell": {"a": 6.103}, "sites": [["Ti", "4a", 0, 0, 0], ["Ru", "4c", 0.25, 0.25, 0.25], ["Te", "4b", 0.5, 0.5, 0.5]], "relaxed_in": "r²SCAN", "starting_structure": "a calculated one from the Open Quantum Materials Database"}, "ground_state": {"method": "r²SCAN", "program": "dft", "energy_above_hull_meV_per_atom": 40, "magnetic_order": "none"}, "notes_on_the_results": {"notes": ["With a least direct gap of only 1.67 eV in r²SCAN, the Raman strengths are rough, and in our test a gap of 1.2 eV gave ZnO the wrong strongest line. They grow fast as a gap narrows, so any error in the gap shows in them, and a laser of 2.33 eV that is near the real gap, or above it, gives other strengths, by resonance.", "Polar modes are given at their transverse frequencies, with only the Raman area that is scattered within about 15 cm⁻¹ of those. Their longitudinal and oblique waves scatter at other frequencies, up to 302 cm⁻¹, and are left out of the lines, the total and the shares.", "The remaining notes are on the crystal's structure and ground state.", "Without spin–orbit coupling, a narrow gap in r²SCAN of a compound of Sb, Te, Hg or Tl can be too wide as well as too narrow."]}, "run_times": {"this_property": ["r²SCAN DFPT Γ-point phonons, permittivity and Born charges with their ground state (3 atoms, 7×7×7 k-mesh, further k-points of its own for the field's response): 20 s on 4 vCPUs (Intel Xeon).", "r²SCAN DFPT Raman tensors and χ⁽²⁾ with their ground state (3 atoms, 6×6×6 k-mesh, further k-points of its own for the field's response): 57 s on 16 vCPUs (Intel Xeon).", "Together these used 17 vCPU-minutes."]}}